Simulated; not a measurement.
{"formula": "BaCoGa", "space_group": "P4/nmm", "property": "a calculation that gave no result", "of": {"calculation": "the spins' linear response", "settings": {"transition": "Curie", "functional": "r2SCAN"}}, "method": {"name": "the spins' linear response, for the crystal as relaxed in r²SCAN+rVV10", "program": "dft"}, "notes": ["The remaining notes are on the crystal's structure and ground state.", "r²SCAN puts the magnetic metals Cr, Fe and Co too low in energy beside many of their compounds, so one that has been made can seem unstable, most of all where that element is among its competing phases.", "r²SCAN+rVV10 can give a metal moments that are too large, or that the real one lacks, and can choose the wrong order."], "structure": {"origin_choice": 2, "cell": {"a": 4.322, "c": 9.204}, "sites": [["Ba", "2c", 0.25, 0.25, 0.283], ["Co", "2a", 0.75, 0.25, 0], ["Ga", "2c", 0.25, 0.25, 0.8901]], "relaxed_in": "r²SCAN+rVV10", "starting_structure": "a calculated one from the Alexandria database"}, "ground_state": {"method": "r²SCAN+rVV10", "program": "dft", "energy_above_hull_meV_per_atom": 197, "magnetic_order": "ferrimagnetic"}, "notes_on_the_results": {"notes": ["The calculation in r²SCAN gave no ordering temperature. The response couldn't be completed, as happens where a moment dies on the finer mesh or the state is unstable, so there are no values."]}, "run_times": {"this_calculation": ["r²SCAN single point (6 atoms, 100 k-points, spin-polarised, light settings): 35 s on 4 vCPUs (Intel Xeon).", "r²SCAN single point with exchange couplings, stopped by an error (6 atoms, 512 k-points, spin-polarised): 3.1 min on 16 vCPUs (Intel Xeon).", "Together these used 52 vCPU-minutes."]}}